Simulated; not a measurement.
{"formula": "Er2Rh3Si", "space_group": "R-3m", "property": "surface energy and work function", "of": {"face": "(1 0 -1 1)", "terminations": ["Rh, with Er at 0.57 Å beneath it as cut", "Er, with Rh2Si at 1.63 Å beneath it as cut"]}, "method": {"name": "r²SCAN on a slab", "program": "our DFT code", "known_error": "In our r²SCAN tests, work functions were 0.2 eV too low on average and up to 0.7 (37 faces of 16 crystals), and five elements' mean surface energies within 21% of measurement; compounds' are untested."}, "notes": ["The surface stress is rough: in our test on one face of a metal, it went from 0.8 to 1.9 N/m with the mesh and the thickness.", "The cut breaks 30.6 Er–Rh (2.82 to 3.14 Å), 13.1 Er–Er (2.98 to 3.30 Å), 8.8 Er–Si (3.22 Å), 8.8 Rh–Rh (2.76 Å) and 4.4 Rh–Si (2.49 Å) bonds per nm², for the two new faces together.", "The slab's two sides differ, so its energy and stress are their means, and any pair of numbers is in the order of the terminations.", "The slab is bare and stoichiometric. A learned potential (PET-OMat) chose its cut and starting positions, from which r²SCAN relaxed it, with its middle held. A reconstruction may have been missed, and no other thickness was tried.", "The remaining notes are on the crystal's structure and ground state.", "Er is calculated as trivalent, with its 4f electrons held in the core, so their moment and levels are left out. Its PAW file is pslibrary's, regenerated with an added f projector that was set by agreement with VASP."], "structure": {"cell": {"a": 5.521, "c": 11.462}, "sites": [["Er", "6c", 0, 0, 0.3701], ["Rh", "9d", 0.5, 0, 0.5], ["Si", "3a", 0, 0, 0]], "relaxed_in": "r²SCAN", "starting_structure": "a calculated one from the Materials Project", "slab": {"atoms": 24, "thickness_A": 17.7, "surface_cell": {"a": 4.98, "b": 4.98, "gamma": 112.6}}}, "values": {"mean_surface_energy_J_per_m2": 1.83, "work_function_eV": [3.54, 2.35], "mean_tensile_surface_stress_averaged_over_directions_N_per_m": 3.0, "outer_atoms_move_out_from_slab_middle_A": [{"Rh": -0.18}, {"Er": -0.2}]}, "ground_state": {"method": "r²SCAN", "program": "our DFT code", "energy_above_hull_meV_per_atom": 10, "magnetic_order_without_4f_moments": "none"}, "notes_on_the_results": {"notes": ["Another cut of this face gives 1.77 J/m²."]}, "run_times": {"this_property": ["The learned potential PET-OMat, first guess at the structure, which DFT may not use (6 atoms): 19 s on 4 vCPUs (Intel Xeon).", "The learned potential PET-OMat, screening and relaxations of candidate slabs, 3 runs (at most 112 atoms): from 50 s (1 face) to 2.4 min (12 faces) on 16 vCPUs (AMD EPYC), summing to 4.3 min.", "Our DFT code, r²SCAN relaxation in a fixed cell, 6 runs (cell with vacuum): from 40 s (24 atoms, 49 k-points, 6 steps) to 4.2 min (48 atoms, 28 k-points, 7 steps) on 16 vCPUs, summing to 10 min.", "Our DFT code, r²SCAN single point, 9 runs: from 19 s (24 atoms, 100 k-points, cell with vacuum) to 2.0 min (48 atoms, 66 k-points, cell with vacuum) on 16 vCPUs, summing to 8.4 min.", "Our DFT code, r²SCAN single point, 3 runs (6 atoms): from 38 s (1,700 k-points) to 69 s (1,980 k-points) on 4 vCPUs (AMD EPYC), summing to 2.5 min.", "Together these used 6.3 vCPU-hours.", "These runs were for 6 cuts of its faces together."]}}